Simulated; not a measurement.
{"formula": "MnTiTe4", "space_group": "C2/m", "property": "magnetic moments under pressure", "method": {"name": "r²SCAN+rVV10, from cells of slightly less and more volume with the shape and atoms relaxed, at 0 K", "program": "dft", "known_error": "In our tests of r²SCAN on three strongly magnetic metals, the net moment's fall with pressure was within 12% of the measured one in two of them, but three times too small in YFe₂, and in 29 crystals whose d ln m/d ln V was 1 or more, another meta-GGA found no magnetic order in half, and typically differed by a factor of two in the rest."}, "notes": ["Its molecules, chains or layers are only weakly bound to one another, so the modulus, and any slope per GPa, is rough.", "The values leave out spin–orbit coupling.", "The remaining notes are on the crystal's structure and ground state.", "r²SCAN+rVV10 can give a metal moments that are too large, or that the real one lacks, and can choose the wrong order."], "caution": "The crystal's structure or ground state is in some doubt; see the notes after the results.", "structure": {"cell": {"a": 14.303, "b": 3.859, "c": 6.607, "beta": 117.13}, "sites": [["Mn", "2a", 0, 0, 0], ["Ti", "2d", 0, 0.5, 0.5], ["Te", "4i", 0.1276, 0, 0.4558], ["Te", "4i", 0.3728, 0, 0.0393]], "relaxed_in": "r²SCAN+rVV10", "starting_structure": "a calculated one from the Alexandria database"}, "values": {"log_moment_slope_with_log_volume": 0.43, "hydrostatic_bulk_modulus_GPa": 31.7}, "ground_state": {"method": "r²SCAN+rVV10", "program": "dft", "energy_above_hull_meV_per_atom": 26, "magnetic_order": "ferromagnetic"}, "notes_on_the_results": {"notes": ["With 2% less and more volume (steps of 0.02 in ln V), and the shape and atoms relaxed, in the same magnetic order, the pressure changes by +0.68 and −0.58 GPa, which is a bulk modulus of 31.7 GPa. Each 1% of volume changes a by 0.50%, b by 0.20% and c by 0.19%, and the angles too.", "The integral of the spin density's size, which is 0.81 μB per atom, changes by −0.88% when squeezed and by +0.85% when stretched, so d ln m/d ln V is 0.43. The net moment changes by −0.001 and −0.003 μB per formula unit.", "The remaining notes are on the crystal's structure and ground state.", "Another structure of this formula, one built by analogy with a form of TiTaTe₄, in space group P-3m1, lies 12 meV per atom below the crystal."]}, "run_times": {"this_property": ["r²SCAN+rVV10 relaxation in a fixed cell, 9 runs (6 atoms, 640 k-points, spin-polarised): from 33 s (3 steps) to 71 s (4 steps) on 16 vCPUs (Intel Xeon), summing to 7.0 min."]}}